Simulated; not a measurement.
{"formula": "Fe3(SO4)4·2H2O", "space_group": "P2_1/c", "property": "relaxed structure and formation energy", "method": {"name": "r²SCAN+U (U = 2.5 eV on Fe)", "program": "dft", "known_error": "On oxides and halides with a U in our tests, it missed measured formation enthalpies by 0.03 eV per atom and volumes by 1% on average. Its competing phases and elements may have used any of our builds. Put on one zero, their energies agreed within 0.13 meV per atom in nine of ten, but about one magnetic run in fifty ended in another state."}, "notes": ["The hull is built from a list of measured and predicted phases of these elements, in the same method. Most of those were relaxed by a learned potential and then loosely by DFT, which in a few left the potential's cell as it was.", "The energies of the metals with a U, and of O₂, F₂ and Cl₂, each have a shift that is fitted to measured formation enthalpies.", "A label such as Fe1 counts that element's sites, in the structure's order.", "The formation energy is relative to Fe's fitted energy, H₂ molecules, orthorhombic S₈ and O₂'s fitted energy.", "Our list of phases has no other structure of this formula, so none was compared.", "Its gap is called direct or indirect in the zone of the magnetic cell, which is twice as large as the crystal's primitive cell and folds its bands.", "In our tests on oxides, the gap in r²SCAN with a U missed measured ones by 0.5 eV on average, and was about as often too wide as too narrow.", "r²SCAN+U can choose the wrong magnetic order, or give one to a crystal that really has none."], "caution": "Some of these results are doubtful; see the notes after them.", "structure": {"cell": {"a": 5.143, "b": 14.312, "c": 9.655, "beta": 118.98}, "sites": [["Fe", "2a", 0, 0, 0], ["Fe", "4e", 0.2787, 0.154, 0.5265], ["H", "4e", 0.1144, 0.6722, 0.4364], ["H", "4e", 0.36, 0.6059, 0.4389], ["S", "4e", 0.0154, 0.6708, 0.7309], ["S", "4e", 0.4017, 0.5674, 0.1789], ["O", "4e", 0.0151, 0.0707, 0.7992], ["O", "4e", 0.0931, 0.1987, 0.6574], ["O", "4e", 0.1083, 0.6041, 0.1432], ["O", "4e", 0.1585, 0.2211, 0.9208], ["O", "4e", 0.2244, 0.6151, 0.4818], ["O", "4e", 0.3299, 0.7025, 0.8023], ["O", "4e", 0.3736, 0.0263, 0.6107], ["O", "4e", 0.4182, 0.0637, 0.1475], ["O", "4e", 0.4596, 0.131, 0.3864]], "relaxed_in": "r²SCAN+U (U = 2.5 eV on Fe)", "before_relaxation": {"source": "a measured one from the Crystallography Open Database", "space_group": "P2_1/c", "cell": {"a": 5.127, "b": 14.293, "c": 9.659, "beta": 119.38}, "sites": [["Fe", "2a", 0, 0, 0], ["Fe", "4e", 0.2782, 0.1535, 0.5262], ["H", "4e", 0.144, 0.665, 0.461], ["H", "4e", 0.341, 0.609, 0.444], ["S", "4e", 0.0105, 0.6707, 0.7304], ["S", "4e", 0.4046, 0.5668, 0.1779], ["O", "4e", 0.0198, 0.0707, 0.802], ["O", "4e", 0.1058, 0.1968, 0.662], ["O", "4e", 0.1139, 0.606, 0.1414], ["O", "4e", 0.1608, 0.222, 0.921], ["O", "4e", 0.2227, 0.6156, 0.4811], ["O", "4e", 0.325, 0.7019, 0.8058], ["O", "4e", 0.3674, 0.0265, 0.609], ["O", "4e", 0.415, 0.0627, 0.149], ["O", "4e", 0.4526, 0.1281, 0.3873]]}}, "values": {"formation_energy_eV_per_atom": -1.513, "energy_above_hull_meV_per_atom": 4, "band_gap_eV": 0.61, "gap_is_direct": true, "least_direct_gap_eV": 0.61, "density_g_per_cm3": 3.14, "volume_Å3_per_atom": 10.72, "magnetic_order": "antiferromagnetic", "kind_of_order_is_decided_in_this_method": true, "net_moment_μB_per_formula_unit": 0.0, "dimensions_of_bonding": 3, "is_polar": false, "nearest_neighbours_Å": {"H–O": 0.97, "S–O": 1.46, "Fe–O": 1.96}, "neighbours": {"Fe1": "6 O (2 at 2.07, 2 at 2.13 and 2 at 2.22 Å) [FeO₆ octahedron, angles 86 to 94°]", "Fe2": "6 O at 1.96 to 2.02 Å [FeO₆ octahedron, angles 85 to 98°]", "H1": "1 O at 0.97 Å, facing 1 O at 2.11 Å (O–H···O 176°)", "H2": "1 O at 0.98 Å, facing 1 O at 1.81 Å (O–H···O 168°)", "S1 and S2": "4 O at 1.46 to 1.49 Å", "O1, O2, O3, O4, O6, O8 and O9": "1 S at 1.46 to 1.49 Å and 1 Fe at 2.00 to 2.22 Å (S–O–Fe 125 to 150°)", "O5": "2 H at 0.97 and 0.98 Å (108° apart) and 1 Fe at 2.07 Å", "O7": "1 S at 1.47 Å and 1 Fe at 1.96 Å (S–O–Fe 170°)"}, "lowest_mixture_of_other_formulas": [{"formula": "Fe2(SO4)3", "space_group": "R-3", "share_of_atoms": 0.391, "formation_energy_eV_per_atom": -1.604, "structure_is_from": "the Materials Project"}, {"formula": "FeSO4·H2O", "space_group": "C2/c", "share_of_atoms": 0.31, "formation_energy_eV_per_atom": -1.484}, {"formula": "Fe2(SO4)3·3H2O", "space_group": "P2_1/c", "share_of_atoms": 0.299, "formation_energy_eV_per_atom": -1.438}], "energy_above_that_mixture_meV_per_atom": 4}, "measured": ["Measured at an unlisted temperature: a = 5.127 Å, b = 14.293 Å, c = 9.659 Å and β = 119.38° (Wildner and Giester, Zeitschrift für Kristallographie 196, 269, 1991; COD 8104128). The relaxed volume is 0.8% larger. In the measured cell, the relaxed fractional coordinates put every atom but H within 0.07 Å of its measured place, and every H within 0.24 Å. A measured place of H is often rough, above all where it was found with X-rays, which hardly see H and put it too near the atom that it is bonded to.", "Measured: volume 10.63 Å³/atom (diffraction)."], "notes_on_the_results": {"notes": ["DFT reaches this structure both by itself and after a learned potential has taken the relaxation's first steps. No distortion of lower symmetry was looked for, except any that an order of spins or orbitals brings, so the crystal may be unstable against one.", "Through its 6 O, Fe1 shares corners with 4 S. Through its 6 O, Fe2 shares corners with 6 S. Through its 4 O, each S shares corners with 4 Fe.", "The relaxed crystal is itself among the listed phases, one from the Materials Project, and the Materials Project or the COD lists a sample in its space group.", "Occupations of the d shells' natural orbitals, out of 1 for each spin, with U = 2.5 eV on Fe: Fe1, majority 1.00 × 3, 0.99 × 2 and minority 0.99, 0.11, 0.07, 0.03, 0.02; Fe2, majority 0.99 × 5 and minority 0.21, 0.19, 0.11, 0.10, 0.09.", "The electrons with a U may settle in several states, and this is the lowest that a search found in this cell."]}, "run_times": {"relaxation_and_ground_state": ["The learned potential PET-OMat, first guess at the structure, which DFT may not use (58 atoms): 12 s on 4 vCPUs (AMD EPYC).", "r²SCAN+U single point, 7 runs (spin-polarised): from 54 s (58 atoms, 16 k-points) to 8.2 min (58 atoms, 72 k-points) on 4 vCPUs, summing to 20 min.", "r²SCAN+U single point, 23 runs: from 14 s (58 atoms, 36 k-points, light settings) to 4.1 min (116 atoms, 40 k-points, spin-polarised) on 16 vCPUs (AMD EPYC), summing to 28 min.", "r²SCAN+U single point, 2 runs (spin-polarised): 5 s (116 atoms, 8 k-points, light settings) and 6 s (58 atoms, 80 k-points) on one H100 GPU.", "r²SCAN+U search for the lowest filling of the orbitals (58 atoms, 6 k-points, spin-polarised, light settings): 6.7 min on 16 vCPUs (Intel Xeon).", "r²SCAN+U search for the lowest filling of the orbitals, 2 runs (spin-polarised, light settings): 7.8 min (116 atoms, 3 k-points) and 8.9 min (58 atoms, 6 k-points) on 4 vCPUs (Intel Xeon).", "r²SCAN+U relaxation (58 atoms, 36 k-points, spin-polarised, 8 steps): 10 s on one H100 GPU.", "r²SCAN+U relaxation (58 atoms, 16 k-points, spin-polarised, 8 steps): 44 s on 16 vCPUs (AMD EPYC).", "r²SCAN+U single point with band energies (116 atoms, 40 k-points, bands at 59 k-points, spin-polarised): 12 s on one H100 GPU.", "r²SCAN+U single point with band energies (116 atoms, 40 k-points, bands at 26 k-points, spin-polarised): 4.0 min on 16 vCPUs (AMD EPYC).", "Together these used 13 vCPU-hours and 33 s of an H100."]}}